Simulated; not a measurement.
{"material": "amorphous Al₇₆Si₁₂Zr₁₂ oxide", "nominal_atomic_percent": {"Al": 29.01, "O": 61.83, "Si": 4.58, "Zr": 4.58}, "how_its_cells_were_made": "The learned potential PET-MAD-S 1.6 cooled 6 melts of about 99 atoms (starting temperature 2900 to 3500 K) at 64 to 77 K/ps, with its pressure corrected to DFT's, to 45% of their starting temperature, and then to 300 K in a few ps. VASP, in r²SCAN+rVV10 without spin, then relaxed each glass's atoms and volume at 0 K. Springs kept the hot anions from pairing. So fast a quench leaves more disorder than a real glass has, and the composition may really crystallise or unmix.", "cell": "Number 1 of 6. One cell's values scatter about the glass's.", "atoms_in_the_cell": {"Al": 28, "O": 60, "Si": 4, "Zr": 5}, "structure": {"method": "A learned potential's quench, last relaxed in r²SCAN+rVV10 by our DFT code.", "cubic_cell_side_angstrom": 10.338, "positions_angstrom": {"Al": [[9.17, 9.98, 8.7], [0.17, 6.15, 1.18], [5.92, 6.92, 5.62], [0.38, 9.1, 1.37], [2.23, 5.32, 9.67], [7.5, 5.47, 3.99], [6.46, 8.9, 10.05], [2.37, 2.48, 3.6], [5.66, 6.14, 8.77], [10.07, 4.51, 3.99], [6.01, 2.34, 6.21], [0.5, 1.42, 6.3], [5.94, 7.94, 2.56], [3.27, 6.37, 6.89], [0.24, 3.3, 8.82], [9.98, 10.06, 4.04], [0.75, 5.43, 6.94], [2.8, 2.92, 6.76], [0.66, 8.51, 6.59], [4.99, 0.98, 8.53], [8.89, 7.23, 8.61], [6.28, 3.88, 2.24], [4.5, 4.45, 4.78], [0.23, 7.19, 3.89], [8.13, 2.03, 7.81], [8.54, 4.66, 6.66], [7.72, 6.39, 0.53], [3.02, 10.22, 6.57]], "O": [[6.02, 8.71, 5.75], [4.81, 3.64, 1.35], [1.58, 6.99, 6.46], [1.2, 2.44, 7.61], [3.68, 1.32, 7.39], [2.52, 4.71, 6.78], [8.43, 10.3, 3.28], [4.23, 7.49, 2.3], [5.49, 9.61, 3.19], [5.23, 7.45, 9.88], [0.5, 2.64, 0.07], [5.06, 6.57, 7.19], [2.08, 7.81, 3.62], [4.58, 3.31, 6.08], [0.8, 4.97, 8.75], [0.79, 2.92, 2.87], [7.03, 7.92, 1.18], [3.81, 9.94, 5.02], [1.11, 5.59, 3.7], [7.38, 6.23, 9.11], [7.7, 2.86, 6.08], [8.93, 3.57, 8.16], [2.08, 2.14, 5.3], [5.97, 4.38, 3.88], [1.93, 5.89, 1.0], [8.48, 3.74, 3.71], [3.04, 6.56, 8.78], [6.54, 2.15, 2.54], [5.43, 4.45, 9.18], [10.14, 8.55, 4.99], [10.16, 8.58, 8.14], [0.93, 10.05, 2.79], [1.3, 10.16, 6.3], [2.98, 3.77, 9.74], [9.88, 1.31, 4.82], [4.11, 6.17, 5.01], [9.15, 6.1, 4.02], [6.37, 1.68, 7.78], [7.18, 5.56, 5.85], [6.51, 6.98, 3.88], [9.36, 0.8, 7.32], [9.4, 6.17, 7.27], [10.17, 4.32, 5.8], [7.21, 5.24, 1.72], [5.21, 9.72, 9.02], [4.78, 1.92, 9.98], [1.98, 8.82, 0.72], [9.58, 9.96, 0.36], [3.36, 1.24, 2.75], [6.89, 0.16, 0.79], [4.24, 9.76, 0.98], [3.27, 4.03, 3.6], [6.14, 1.0, 5.06], [3.02, 8.95, 7.75], [9.42, 6.75, 10.29], [10.23, 7.61, 2.17], [8.95, 1.97, 1.66], [7.85, 8.79, 8.92], [9.84, 4.59, 1.57], [8.38, 1.26, 9.45]], "Si": [[5.43, 9.85, 4.82], [8.41, 0.77, 0.67], [4.5, 3.55, 10.1], [10.24, 3.03, 1.49]], "Zr": [[3.51, 8.49, 9.59], [3.0, 9.36, 2.64], [8.0, 1.78, 4.03], [2.93, 6.08, 3.0], [5.08, 1.13, 1.59]]}}, "density": {"method": "The volume that VASP's r²SCAN+rVV10 gave after the learned potential's quench.", "known_error": "It was 4% from the measured density (root mean square) in 45 oxide glasses and dense films.", "g_per_cm3": 3.43}, "thermal_conductivity": {"method": "Calculated by the harmonic theory of Allen and Feldman, in r²SCAN+rVV10 without spin, by our plane-wave PAW DFT code. That relaxed the cell's atoms again at its volume, to 0.003 eV/Å, and found its force constants by perturbation theory, at 500 eV and Γ. They were interpolated to 4×4×4 wavevectors, with the long-ranged forces of the Born charges. A mode's diffusivity sums its couplings to the others by the heat flux, and we gave that sum's delta function a Gaussian's standard deviation of 1.5 meV, which is four spacings of the lower half of the modes. The modes have Bose–Einstein statistics, and the structure is frozen at every temperature. Anharmonicity, the long free paths of sound waves, any electrons' heat and a film's interfaces are left out.", "known_error": "It usually reads low, and it failed its check on films. For about 55 bulk oxide glasses at room temperature, it gave a median 0.8 of the measured value, and 0.65 to 1.1 for eight in ten. About a quarter of those were measured as diffusivities, which we multiplied by our own heat capacities. For 19 oxide and nitride films the median was 0.8 too, but that range was 0.5 to 1.6, and it predicted the changes between one laboratory's films no better than assuming none. In–Zn and In–Ga–Zn oxides read 0.45 to 0.75, and no oxide of Hf or Zr could be checked. Other temperatures are nearly unchecked, and the cold values can be much lower still, as Si₃N₄'s was at 100 K.", "at_300_k_w_per_m_k": 1.27, "along_x_y_and_z_at_300_k_w_per_m_k": [1.29, 1.29, 1.22], "by_temperature_w_per_m_k": {"100 K": 0.506, "150 K": 0.784, "200 K": 0.996, "250 K": 1.15, "300 K": 1.27, "400 K": 1.41, "500 K": 1.5, "600 K": 1.55}}, "dielectric_response": {"method": "Perturbation theory in r²SCAN+rVV10 by our DFT code, on a shifted 2×2×2 mesh, with the ions' part from the harmonic modes at Γ. One soft mode can dominate that part in a cell.", "known_error": "These weren't themselves checked against measurements. In 356 oxide cells both constants were a median 2% above those of a method in VASP, whose static constant erred by about 25% against measured oxides. That one was 1.6 to 1.8 times too high for five of nine films with much La or Zr, and only 0.4 to 0.6 of the four highest measured constants, those of Nb₂O₅, SrTa₂O₆, LaLuO₃ and a bismuth borate.", "electronic_dielectric_constant": 3.0, "static_dielectric_constant": 8.91, "mean_born_charges_e": {"Al": 2.83, "O": -1.91, "Si": 3.18, "Zr": 4.56}}, "run_times": ["r²SCAN+rVV10 relaxation, perturbation theory with a field and Allen–Feldman sums in our DFT code (97 atoms): 410 s on 16 vCPUs (AMD EPYC)."]}